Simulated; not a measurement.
{"formula": "LaInO3", "space_group": "Pnma", "property": "Seebeck coefficient against doping and temperature", "of": {"carriers": "electrons"}, "method": {"name": "Boltzmann equation at a constant relaxation time, on r²SCAN's bands with spin–orbit coupling", "program": "The DFT code and BoltzTraP2 26.3.1", "known_error": "In our only tests with gaps over 1 eV in r²SCAN, on three oxides and TiCoSb, whose gaps reach 2.2 eV, it fell short of all 14 measured coefficients, typically by a third. Our checks add no k-points between the lines that a note describes, so a value can occasionally be off by several times what they show, above all where many bands cross near an edge, as in a supercell."}, "notes": ["Each mass is that of one parabolic band with as many electrons and the same conductivity or Seebeck coefficient.", "The values without an axis are for grains of all orientations side by side.", "While one sign of carrier conducts, the coefficient depends on how the relaxation time changes with energy, and not on its length. The second set of values has scattering in proportion to the density of states, which in doped crystals missed measurements by more, nearly always falling short, and sometimes had the wrong sign.", "The highest power factor is sought among the dopings of 10¹⁷ to 10²¹ per cm³ that give the coefficient the carriers' own sign, and leave the Fermi level within 0.5 eV of the gap.", "Doping only moves the Fermi level in the static crystal's bands, which is crude at 10²¹ per cm³. Phonon drag and polarons are left out, and whether the crystal can be so doped or so heated isn't calculated.", "The remaining notes are on the crystal's structure and ground state.", "The gap in r²SCAN is typically 20 to 30% too narrow, by our tests."], "caution": "The crystal's structure or ground state is in some doubt; see the notes after the results.", "values": {"net_doping_per_cm3": [1e+18, 1e+19, 1e+20, 1e+21], "seebeck_coefficient_microvolt_per_K": {"300 K": [-398, -208, -66, null], "600 K": [-488, -293, -121, null], "900 K": [-542, -346, -162, null]}, "seebeck_coefficient_with_scattering_by_density_of_states_microvolt_per_K": {"300 K": [-352, -167, -42, null], "600 K": [-441, -247, -84, null], "900 K": [-492, -296, -119, null]}, "seebeck_coefficient_by_axis_microvolt_per_K": {"a": {"300 K": [-398, -207, -65, null], "600 K": [-488, -292, -120, null], "900 K": [-541, -344, -161, null]}, "b": {"300 K": [-398, null, null, null], "600 K": [-488, -293, -120, null], "900 K": [-542, -345, -162, null]}, "c": {"300 K": [-398, -208, -67, null], "600 K": [-490, -294, -122, null], "900 K": [-544, -347, -164, null]}}, "conductivity_over_relaxation_time_1e18_per_ohm_m_s": {"300 K": [0.058, 0.58, 5.5, null], "600 K": [0.057, 0.56, 5.4, null], "900 K": [0.055, 0.55, 5.3, null]}, "conductivity_over_relaxation_time_by_axis_1e18_per_ohm_m_s": {"a": {"300 K": [0.067, 0.66, 6.3, null], "600 K": [0.064, 0.64, 6.1, null], "900 K": [0.062, 0.62, 6.0, null]}, "b": {"300 K": [0.054, null, 5.1, null], "600 K": [0.053, 0.52, 5.0, null], "900 K": [0.051, 0.51, 4.9, null]}, "c": {"300 K": [0.054, 0.54, 5.2, null], "600 K": [0.053, 0.53, 5.1, null], "900 K": [0.052, 0.52, 5.0, null]}}, "fermi_level_above_the_conduction_band_bottom_eV": {"300 K": [-0.05, 0.02, 0.16, null], "600 K": [-0.16, -0.04, 0.14, null], "900 K": [-0.29, -0.11, 0.12, null]}, "conductivity_mass_in_electron_masses": {"300 K": [0.48, 0.49, 0.51, null], "600 K": [0.5, 0.5, 0.52, null], "900 K": [0.51, 0.52, 0.53, null]}, "seebeck_mass_in_electron_masses": {"300 K": [0.48, 0.48, 0.49, null], "600 K": [0.48, 0.48, 0.49, null], "900 K": [0.49, 0.49, 0.49, null]}, "highest_power_factor_over_relaxation_time_1e10_W_per_m_K2_s": {"300 K": 2.9, "600 K": 7.9, "900 K": 14}, "doping_at_that_power_factor_per_cm3": {"300 K": 3e+19, "600 K": 8e+19, "900 K": 2e+20}, "seebeck_coefficient_at_that_power_factor_microvolt_per_K": {"300 K": -133, "600 K": -133, "900 K": -134}, "gap_of_these_bands_eV": 3.5}, "structure": {"cell": {"a": 5.949, "b": 8.252, "c": 5.734}, "sites": [["La", "4c", 0.0533, 0.25, 0.4845], ["In", "4a", 0, 0, 0], ["O", "4c", 0.4552, 0.25, 0.6129], ["O", "8d", 0.1984, 0.5598, 0.6961]], "relaxed_in": "r²SCAN", "starting_structure": "a measured one from the Crystallography Open Database"}, "ground_state": {"method": "r²SCAN", "program": "dft", "energy_above_hull_meV_per_atom": 0, "magnetic_order": "none"}, "notes_on_the_results": {"notes": ["The bands have a gap of 3.50 eV, against a gap of 3.50 eV without spin–orbit coupling. r²SCAN puts empty f bands too low and filled ones too high, so these results would be unreliable if the narrow f bands of La lay near a band edge, which this calculation doesn't tell.", "Within 0.3 eV of their bottom, the conduction bands have minima at Γ (one valley).", "The sums count the calculated bands' states within 1.2 eV of the band edges, with BoltzTraP2's limit on the Fermi function's argument (fd._FD_XMAX) set to 60. For the second set, our script finds the mean squared velocity at each energy in bins of 0.005 meV, on up to eight randomly shifted k-meshes.", "BoltzTraP2 interpolated the bands from 344 k-points that symmetry leaves distinct, and misses further points near the edges by about 1 meV. The crystal's lattice planes lie up to 8.3 Å apart, so each k-point near a band edge was put on a line of 12 across the zone, at right angles to those planes. As a check, the sums were repeated with lines of half as many, and with a Fourier series that is smoother from one line to the next, each time with other random shifts. That changes the given tables of Seebeck coefficients and conductivities by 5% or less, with a coefficient's size taken as at least 86 μV/K and at most 500. Any that it changes by over 5%, or doesn't give, is null, as is an axis's coefficient wherever its conductivity is. So is any mass or power factor that rests on one, or itself changes by over 10%, or whose best doping isn't settled.", "A Seebeck coefficient is also null where the Fermi level would lie over 0.5 eV beyond the gap, which wasn't calculated.", "The remaining notes are on the crystal's structure and ground state.", "Only estimates put some other structures of this formula higher, so one may still be lower. They rest partly on a stored DFT result in the DFT code's r²SCAN, and partly on structures that a learned potential relaxed, and DFT didn't."]}, "run_times": {"this_property": ["r²SCAN+SOC single point with band energies, 5 runs (20 atoms, 36 k-points): from 92 s (bands at 67 k-points) to 10 min (bands at 121 k-points) on 16 vCPUs, summing to 23 min.", "BoltzTraP2, band interpolation and Boltzmann transport, 3 runs (20 atoms, 19 bands): from 17 s (227 irreducible k-points) to 28 s (344 irreducible k-points) on 4 vCPUs (AMD EPYC), summing to 65 s.", "BoltzTraP2, band interpolation and search for valleys (20 atoms, 19 bands, 108 irreducible k-points): 2 s on 4 vCPUs (Intel Xeon).", "Together these used 6.2 vCPU-hours."]}}